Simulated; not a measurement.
{"material": "LuB₂ on AlGaAs₂(110)", "family": "metallic compounds on III–V and II–VI semiconductors", "design": {"semiconductor": "AlGaAs2", "face": "(110)", "contact": "LuB2"}, "name": "LuB₂ on AlGaAs₂(110)", "semiconductor": "AlGaAs2", "semiconductor_face": "(110)", "contact": "LuB2", "contact_structure": "relaxed from COD 1510749", "contact_space_group": "P6/mmm", "spin": "none, so any magnetic order is left out", "terminating_element": null, "segregated_element": null, "method": "Periodic cells of alternating semiconductor and contact, each with two interfaces and its own orientation of the contact, which takes the strain. The learned potential PET-MAD chose each cell's endings and arrangement. Our DFT code then relaxed all but the semiconductor's middle in r²SCAN (PAW, 480 eV). A barrier joins r²SCAN's Fermi level to the bulk's HSE06 band edges through the electrostatic potential in that middle, with spin–orbit coupling in the valence edge. It and the interface energy are means of the cell's two interfaces. The interface energy is against the bulk semiconductor and the strained contact, whose strain energy is the learned potential's, at the chemical potentials given, which are in the middle of any range that is left free, and against the pure element for any added atoms. That with no reservoir has each cell at the potentials that favour it least, of those that the two crystals allow with the difference between the two mixed elements held as given. A relaxation has settled once its forces are under 0.12 eV/Å and the next step promises under 0.03 eV, or once they are under 0.35 eV/Å and two steps have gained under 0.03 eV.", "check_against_measurements": {"summary": "This method failed its comparison with measurements on such contacts. Against 47 published barriers of cleanly laid contacts on III–V crystals, nearly all pure metals and two on an antimony-covered face, it was 0.30 eV off (root mean square), and 0.19 eV too low on average. The difference between two contacts on one crystal was 0.22 eV off, which is worse than the 0.17 eV of predicting none, though the difference between two semiconductors under one metal did beat that. These compounds, the ordered alloys and interface energies are unchecked. So these values are this method's, and aren't known to be a real contact's.", "properties": {}}, "known_limit": "Where our DFT code holds a lanthanide's 4f shell in the core, it uses pslibrary's PAW files with an added f projector. That projector was set by agreement with VASP, so a repeat in VASP isn't wholly independent.", "notes": ["arsenic's chemical potential is against its layers as r²SCAN relaxed them, which lie much further apart than in grey arsenic", "the 4f electrons of Lu are held in the core, as for a trivalent atom", "every interface is clean and at 0 K; the search lets the outer 3 to 4 Å of each crystal mix, which for a reactive metal can take up most or all of the contact, as that may be only 11 Å thick", "the search is short and can miss the lowest arrangement, and the barriers have no image lowering or band bending", "the k-mesh is shifted to leave out the zone's centre, so states at a band's very edge aren't sampled; a negative barrier means that the Fermi level lies in the band, and its size is rough", "VASP supplied the band edges' small steps from the k-mesh to the true extrema, and the spin–orbit shift", "the two mixed elements' chemical potentials differ as the energies of formation of AlAs and GaAs do, or as nearly as the contact allows", "AlGaAs₂ is an ordered crystal, which stands for the alloy with equal parts", "a parent compound's calculated gap is 0.2 to 0.4 eV too narrow, so this crystal's is probably narrower than the real alloy's"], "caution": "Some of these results are doubtful; see the notes after them.", "electron_barrier_eV": 0.85, "hole_barrier_eV": 0.89, "hse06_band_gap_eV": 1.74, "interface_energy_J_per_m2": 0.87, "interface_energy_with_no_reservoir_J_per_m2": 1.98, "values_are": "means over the cells", "cells_without_a_result": 0, "barrier_standard_error_eV": 0.08, "barrier_standard_error_is": "from the 0.14 eV by which such a contact's cells usually scatter", "chemical_potentials_against_the_elements_eV": {"Al": -0.79, "Ga": -0.45, "As": -0.45, "Lu": -1.19, "B": -0.59}, "cells": [{"contact_face": "(0001)", "contact_strains_percent": [1.2, -0.7], "area_angstrom2": 91.0, "formula": "Al28As60B60Ga32Lu40", "electron_barrier_eV": 0.79, "hole_barrier_eV": 0.95, "interface_energy_J_per_m2": 0.85, "k_mesh": [6, 2, 1], "largest_force_eV_per_angstrom": 0.144, "relaxation_settled": false, "thickest_mixed_layer_angstrom": 0.0, "contact_atoms": 100, "contact_atoms_over_3.6_angstrom_from_the_semiconductors": 80, "structure_from_the_learned_potential": {"lattice_angstrom": [[0.0, 5.667, 0.0], [-16.059, 0.0, 0.0], [3.966, 2.834, 43.813]], "species": ["B", "B", "B", "B", "B", "B", "B", "B", "B", "B", "B", "B", "B", "B", "B", "B", "B", "B", "B", "B", "Lu", "Lu", "Lu", "Lu", "Lu", "Lu", "Lu", "Lu", "Lu", "Lu", "As", "As", "As", "As", "Ga", "Ga", "Ga", "Ga", "Al", "Al", "Al", "As", "As", "Al", "As", "As", "As", "As", "As", "As", "Ga", "Ga", "Ga", "Ga", "Al", "Al", "Al", "Al", "As", "As", "As", "As", "Ga", "As", "Ga", "As", "Ga", "As", "Ga", "As", "Al", "Al", "Al", "Al", "As", "As", "As", "As", "Ga", "As", "Ga", "As", "Ga", "As", "Ga", "As", "Al", "Al", "Al", "Al", "As", "As", "As", "As", "Ga", "As", "Ga", "As", "Ga", "As", "Ga", "As", "Al", "Al", "Al", "Al", "As", "As", "As", "As", "Ga", "As", "Ga", "As", "Ga", "As", "Ga", "As", "As", "As", "As", "As", "Al", "Al", "Al", "Al", "Ga", "Ga", "Ga", "Ga", "As", "As", "As", "As", "As", "As", "Al", "As", "As", "Al", "Al", "Al", "Ga", "Ga", "Ga", "Ga", "As", "As", "As", "As", "Lu", "Lu", "Lu", "Lu", "Lu", "Lu", "Lu", "Lu", "Lu", "Lu", "B", "B", "B", "B", "B", "B", "B", "B", "B", "B", "B", "B", "B", "B", "B", "B", "B", "B", "B", "B", "Lu", "Lu", "Lu", "Lu", "Lu", "Lu", "Lu", "Lu", "Lu", "Lu", "B", "B", "B", "B", "B", "B", "B", "B", "B", "B", "B", "B", "B", "B", "B", "B", "B", "B", "B", "B", "Lu", "Lu", "Lu", "Lu", "Lu", "Lu", "Lu", "Lu", "Lu", "Lu"], "cartesian_positions_angstrom": [[-11.591, 5.196, -18.24], [-5.173, 1.517, -18.249], [-14.807, 1.524, -18.249], [-5.153, 5.248, -18.247], [-8.388, 5.192, -18.238], [-14.83, 5.255, -18.241], [-3.555, 4.35, -18.239], [-0.363, 4.355, -18.238], [-13.191, 4.277, -18.228], [-13.2, 2.422, -18.225], [-6.783, 2.414, -18.224], [-6.787, 4.271, -18.223], [-1.959, 1.547, -18.229], [-3.555, 2.473, -18.216], [-0.367, 2.476, -18.214], [-11.58, 1.472, -18.202], [-1.96, 5.29, -18.206], [-9.988, 2.383, -18.192], [-8.394, 1.469, -18.198], [-9.986, 4.254, -18.189], [-13.221, 0.5, -16.571], [-6.756, 0.488, -16.56], [-3.583, 0.614, -16.509], [-0.338, 0.622, -16.498], [-9.992, 0.449, -16.452], [-5.159, 3.396, -16.437], [-14.818, 3.402, -16.433], [-1.956, 3.438, -16.361], [-11.599, 3.33, -16.354], [-8.376, 3.322, -16.337], [-14.101, 1.559, -14.241], [-1.994, 1.307, -14.238], [-5.976, 1.618, -14.238], [-10.032, 1.818, -14.136], [-8.119, 5.602, -14.156], [-11.916, 5.568, -14.155], [-3.994, 5.144, -14.091], [0.005, 5.127, -14.089], [-1.999, 2.677, -12.13], [-14.022, 2.8, -12.097], [-6.04, 2.821, -12.082], [-8.011, 4.329, -12.058], [-12.048, 4.314, -12.055], [-10.025, 2.936, -11.994], [-3.99, 4.136, -11.938], [-0.006, 4.127, -11.937], [-14.041, 1.41, -10.071], [-6.019, 1.415, -10.069], [-10.031, 1.438, -10.05], [-2.0, 1.374, -10.06], [-12.039, 5.681, -10.011], [-8.023, 5.686, -10.008], [-16.048, 5.648, -9.991], [-4.012, 5.652, -9.99], [-2.005, 2.814, -8.044], [-14.044, 2.82, -8.04], [-6.025, 2.822, -8.037], [-10.035, 2.834, -8.024], [-8.028, 4.24, -8.033], [-12.042, 4.239, -8.032], [-4.015, 4.222, -8.016], [-16.053, 4.221, -8.015], [-12.044, 0.0, -6.022], [-14.051, 1.422, -6.022], [-8.029, 0.0, -6.022], [-10.037, 1.422, -6.022], [-4.015, 0.0, -6.022], [-6.022, 1.422, -6.022], [0.0, 0.0, -6.022], [-2.007, 1.422, -6.022], [-14.051, 2.833, -4.015], [-10.037, 2.833, -4.015], [-6.022, 2.833, -4.015], [-2.007, 2.833, -4.015], [-12.044, 4.245, -4.015], [-8.029, 4.245, -4.015], [-4.015, 4.245, -4.015], [0.0, 4.245, -4.015], [-12.044, 0.0, -2.007], [-14.051, 1.422, -2.007], [-8.029, 0.0, -2.007], [-10.037, 1.422, -2.007], [-4.015, 0.0, -2.007], [-6.022, 1.422, -2.007], [0.0, 0.0, -2.007], [-2.007, 1.422, -2.007], [-14.051, 2.833, 0.0], [-10.037, 2.833, 0.0], [-6.022, 2.833, 0.0], [-2.007, 2.833, 0.0], [-12.044, 4.245, 0.0], [-8.029, 4.245, 0.0], [-4.015, 4.245, 0.0], [0.0, 4.245, 0.0], [-12.044, 0.0, 2.007], [-14.051, 1.422, 2.007], [-8.029, 0.0, 2.007], [-10.037, 1.422, 2.007], [-4.015, 0.0, 2.007], [-6.022, 1.422, 2.007], [0.0, 0.0, 2.007], [-2.007, 1.422, 2.007], [-14.051, 2.833, 4.015], [-10.037, 2.833, 4.015], [-6.022, 2.833, 4.015], [-2.007, 2.833, 4.015], [-12.044, 4.245, 4.015], [-8.029, 4.245, 4.015], [-4.015, 4.245, 4.015], [0.0, 4.245, 4.015], [-12.044, 0.0, 6.022], [-14.051, 1.422, 6.022], [-8.029, 0.0, 6.022], [-10.037, 1.422, 6.022], [-4.015, 0.0, 6.022], [-6.022, 1.422, 6.022], [0.0, 0.0, 6.022], [-2.007, 1.422, 6.022], [-8.036, 4.223, 8.017], [-4.016, 4.222, 8.017], [-0.004, 4.24, 8.033], [-12.047, 4.24, 8.034], [-14.055, 2.834, 8.023], [-10.045, 2.821, 8.037], [-2.006, 2.821, 8.037], [-6.026, 2.814, 8.043], [-4.016, 5.649, 9.994], [-8.038, 5.65, 9.994], [-0.006, 5.683, 10.011], [-12.05, 5.683, 10.011], [-14.056, 1.438, 10.047], [-6.026, 1.374, 10.061], [-2.009, 1.412, 10.068], [-10.046, 1.412, 10.068], [-4.034, 4.13, 11.941], [-8.022, 4.131, 11.941], [-14.058, 2.934, 11.992], [-0.017, 4.318, 12.056], [-12.041, 4.321, 12.058], [-10.069, 2.813, 12.085], [-1.989, 2.807, 12.088], [-6.028, 2.678, 12.132], [-4.021, 5.143, 14.089], [-8.031, 5.139, 14.093], [-15.959, 5.583, 14.154], [-12.16, 5.591, 14.157], [-14.066, 1.816, 14.135], [-2.066, 1.582, 14.238], [-6.032, 1.305, 14.242], [-10.01, 1.601, 14.24], [-12.44, 3.323, 16.341], [-15.666, 3.325, 16.345], [-6.025, 3.434, 16.37], [-2.824, 3.396, 16.437], [-9.224, 3.396, 16.437], [-14.052, 0.451, 16.453], [-4.405, 0.612, 16.506], [-7.647, 0.613, 16.51], [-10.818, 0.492, 16.567], [-1.23, 0.493, 16.568], [-14.05, 4.254, 18.181], [-14.053, 2.384, 18.186], [-15.644, 1.471, 18.192], [-12.457, 1.472, 18.192], [-6.025, 5.286, 18.208], [-4.431, 2.472, 18.213], [-7.618, 2.472, 18.214], [-6.022, 1.545, 18.226], [-1.204, 2.418, 18.22], [-1.194, 4.272, 18.221], [-10.849, 4.273, 18.22], [-10.845, 2.418, 18.221], [-4.426, 4.35, 18.237], [-7.618, 4.35, 18.238], [-2.835, 5.25, 18.242], [-9.215, 5.249, 18.244], [-15.654, 5.192, 18.233], [-12.452, 5.192, 18.233], [-2.812, 1.519, 18.243], [-9.234, 1.519, 18.244], [-12.451, 3.354, 20.067], [-10.843, 0.53, 20.076], [-15.654, 3.354, 20.067], [-14.052, 0.52, 20.06], [-2.814, 3.375, 20.084], [-1.204, 0.53, 20.076], [-6.023, 3.389, 20.079], [-4.421, 0.552, 20.08], [-9.233, 3.376, 20.084], [-7.626, 0.552, 20.081], [-10.84, 4.319, 21.902], [-9.232, 1.485, 21.909], [-14.051, 4.321, 21.896], [-12.447, 1.486, 21.898], [-1.202, 4.318, 21.901], [-15.655, 1.485, 21.898], [-4.417, 4.318, 21.912], [-2.81, 1.484, 21.909], [-7.626, 4.319, 21.912], [-6.021, 1.487, 21.914], [-10.842, 2.419, 21.904], [-9.234, 5.252, 21.909], [-14.052, 2.417, 21.901], [-12.448, 5.252, 21.903], [-1.204, 2.418, 21.904], [-15.656, 5.251, 21.902], [-4.419, 2.417, 21.91], [-2.812, 5.251, 21.908], [-7.627, 2.418, 21.91], [-6.023, 5.25, 21.911], [-12.451, 3.388, 23.736], [-10.844, 0.545, 23.732], [-15.655, 3.386, 23.735], [-14.053, 0.558, 23.737], [-2.813, 3.362, 23.738], [-1.204, 0.542, 23.732], [-6.023, 3.353, 23.753], [-4.422, 0.52, 23.748], [-9.234, 3.366, 23.738], [-7.626, 0.522, 23.748]]}, "structure_relaxed_in_r2scan": {"lattice_angstrom": [[0.0, 5.667, 0.0], [-16.059, 0.0, 0.0], [3.964, 2.832, 43.917]], "species": ["B", "B", "B", "B", "B", "B", "B", "B", "B", "B", "B", "B", "B", "B", "B", "B", "B", "B", "B", "B", "Lu", "Lu", "Lu", "Lu", "Lu", "Lu", "Lu", "Lu", "Lu", "Lu", "As", "As", "As", "As", "Ga", "Ga", "Ga", "Ga", "Al", "Al", "Al", "As", "As", "Al", "As", "As", "As", "As", "As", "As", "Ga", "Ga", "Ga", "Ga", "Al", "Al", "Al", "Al", "As", "As", "As", "As", "Ga", "As", "Ga", "As", "Ga", "As", "Ga", "As", "Al", "Al", "Al", "Al", "As", "As", "As", "As", "Ga", "As", "Ga", "As", "Ga", "As", "Ga", "As", "Al", "Al", "Al", "Al", "As", "As", "As", "As", "Ga", "As", "Ga", "As", "Ga", "As", "Ga", "As", "Al", "Al", "Al", "Al", "As", "As", "As", "As", "Ga", "As", "Ga", "As", "Ga", "As", "Ga", "As", "As", "As", "As", "As", "Al", "Al", "Al", "Al", "Ga", "Ga", "Ga", "Ga", "As", "As", "As", "As", "As", "As", "Al", "As", "As", "Al", "Al", "Al", "Ga", "Ga", "Ga", "Ga", "As", "As", "As", "As", "Lu", "Lu", "Lu", "Lu", "Lu", "Lu", "Lu", "Lu", "Lu", "Lu", "B", "B", "B", "B", "B", "B", "B", "B", "B", "B", "B", "B", "B", "B", "B", "B", "B", "B", "B", "B", "Lu", "Lu", "Lu", "Lu", "Lu", "Lu", "Lu", "Lu", "Lu", "Lu", "B", "B", "B", "B", "B", "B", "B", "B", "B", "B", "B", "B", "B", "B", "B", "B", "B", "B", "B", "B", "Lu", "Lu", "Lu", "Lu", "Lu", "Lu", "Lu", "Lu", "Lu", "Lu"], "cartesian_positions_angstrom": [[-11.6, 5.208, -18.253], [-5.175, 1.52, -18.267], [-14.807, 1.523, -18.269], [-5.157, 5.234, -18.259], [-8.381, 5.208, -18.251], [-14.822, 5.237, -18.261], [-3.561, 4.338, -18.248], [-0.362, 4.342, -18.249], [-13.2, 4.302, -18.219], [-13.208, 2.42, -18.221], [-6.772, 2.416, -18.219], [-6.784, 4.298, -18.218], [-1.961, 1.528, -18.271], [-3.559, 2.454, -18.229], [-0.36, 2.457, -18.231], [-11.597, 1.485, -18.234], [-1.959, 5.257, -18.274], [-9.991, 2.393, -18.216], [-8.385, 1.479, -18.231], [-9.992, 4.283, -18.194], [-13.226, 0.516, -16.572], [-6.753, 0.506, -16.566], [-3.559, 0.59, -16.565], [-0.359, 0.597, -16.56], [-9.993, 0.462, -16.506], [-5.153, 3.384, -16.435], [-14.832, 3.389, -16.435], [-1.958, 3.41, -16.431], [-11.588, 3.34, -16.397], [-8.394, 3.337, -16.397], [-14.085, 1.532, -14.198], [-1.999, 1.34, -14.219], [-5.984, 1.568, -14.19], [-10.032, 1.765, -14.126], [-8.126, 5.593, -14.138], [-11.92, 5.572, -14.136], [-4.045, 5.244, -14.074], [0.017, 5.219, -14.068], [-2.005, 2.695, -12.126], [-14.028, 2.806, -12.092], [-6.041, 2.824, -12.081], [-8.014, 4.32, -12.03], [-12.054, 4.307, -12.028], [-10.031, 2.933, -12.005], [-3.995, 4.152, -11.936], [-0.012, 4.14, -11.929], [-14.049, 1.417, -10.054], [-6.018, 1.421, -10.053], [-10.034, 1.44, -10.046], [-2.004, 1.383, -10.047], [-12.046, 5.685, -10.012], [-8.023, 5.689, -10.009], [-16.053, 5.65, -10.0], [-4.014, 5.652, -10.001], [-2.006, 2.823, -8.045], [-14.046, 2.828, -8.04], [-6.025, 2.829, -8.038], [-10.036, 2.836, -8.03], [-8.029, 4.246, -8.022], [-12.042, 4.246, -8.022], [-4.015, 4.233, -8.008], [-16.055, 4.232, -8.007], [-12.044, 0.0, -6.022], [-14.051, 1.422, -6.022], [-8.029, 0.0, -6.022], [-10.037, 1.422, -6.022], [-4.015, 0.0, -6.022], [-6.022, 1.422, -6.022], [0.0, 0.0, -6.022], [-2.007, 1.422, -6.022], [-14.051, 2.833, -4.015], [-10.037, 2.833, -4.015], [-6.022, 2.833, -4.015], [-2.007, 2.833, -4.015], [-12.044, 4.245, -4.015], [-8.029, 4.245, -4.015], [-4.015, 4.245, -4.015], [0.0, 4.245, -4.015], [-12.044, 0.0, -2.007], [-14.051, 1.422, -2.007], [-8.029, 0.0, -2.007], [-10.037, 1.422, -2.007], [-4.015, 0.0, -2.007], [-6.022, 1.422, -2.007], [0.0, 0.0, -2.007], [-2.007, 1.422, -2.007], [-14.051, 2.833, 0.0], [-10.037, 2.833, 0.0], [-6.022, 2.833, 0.0], [-2.007, 2.833, 0.0], [-12.044, 4.245, 0.0], [-8.029, 4.245, 0.0], [-4.015, 4.245, 0.0], [0.0, 4.245, 0.0], [-12.044, 0.0, 2.007], [-14.051, 1.422, 2.007], [-8.029, 0.0, 2.007], [-10.037, 1.422, 2.007], [-4.015, 0.0, 2.007], [-6.022, 1.422, 2.007], [0.0, 0.0, 2.007], [-2.007, 1.422, 2.007], [-14.051, 2.833, 4.015], [-10.037, 2.833, 4.015], [-6.022, 2.833, 4.015], [-2.007, 2.833, 4.015], [-12.044, 4.245, 4.015], [-8.029, 4.245, 4.015], [-4.015, 4.245, 4.015], [0.0, 4.245, 4.015], [-12.044, 0.0, 6.022], [-14.051, 1.422, 6.022], [-8.029, 0.0, 6.022], [-10.037, 1.422, 6.022], [-4.015, 0.0, 6.022], [-6.022, 1.422, 6.022], [0.0, 0.0, 6.022], [-2.007, 1.422, 6.022], [-8.034, 4.231, 8.004], [-4.016, 4.231, 8.003], [-0.002, 4.244, 8.018], [-12.048, 4.245, 8.018], [-14.054, 2.837, 8.025], [-10.044, 2.83, 8.034], [-2.006, 2.83, 8.034], [-6.025, 2.824, 8.041], [-4.018, 5.651, 9.991], [-8.036, 5.652, 9.992], [-0.009, 5.687, 10.001], [-12.045, 5.688, 10.001], [-14.057, 1.438, 10.036], [-6.027, 1.381, 10.038], [-2.013, 1.417, 10.043], [-10.041, 1.418, 10.044], [-4.037, 4.143, 11.917], [-8.02, 4.144, 11.918], [-14.059, 2.933, 11.989], [-0.02, 4.31, 12.014], [-12.039, 4.312, 12.015], [-10.065, 2.816, 12.071], [-1.994, 2.814, 12.071], [-6.029, 2.694, 12.113], [-3.995, 5.23, 14.051], [-8.066, 5.23, 14.052], [-15.956, 5.581, 14.116], [-12.162, 5.584, 14.117], [-14.061, 1.763, 14.105], [-2.054, 1.545, 14.171], [-6.03, 1.335, 14.199], [-10.007, 1.549, 14.172], [-12.458, 3.338, 16.372], [-15.653, 3.337, 16.371], [-6.026, 3.409, 16.402], [-2.836, 3.385, 16.408], [-9.216, 3.385, 16.409], [-14.056, 0.46, 16.482], [-4.425, 0.593, 16.538], [-7.626, 0.592, 16.537], [-10.818, 0.508, 16.544], [-1.234, 0.509, 16.543], [-14.057, 4.281, 18.166], [-14.056, 2.391, 18.187], [-15.663, 1.48, 18.206], [-12.45, 1.478, 18.204], [-6.025, 5.255, 18.243], [-4.426, 2.455, 18.2], [-7.624, 2.455, 18.201], [-6.027, 1.528, 18.244], [-1.214, 2.415, 18.191], [-1.207, 4.298, 18.191], [-10.848, 4.297, 18.191], [-10.836, 2.415, 18.192], [-4.428, 4.338, 18.221], [-7.626, 4.338, 18.22], [-2.828, 5.233, 18.231], [-9.222, 5.234, 18.231], [-15.665, 5.206, 18.224], [-12.445, 5.208, 18.224], [-2.813, 1.521, 18.241], [-9.24, 1.52, 18.241], [-12.452, 3.356, 20.09], [-10.846, 0.524, 20.097], [-15.659, 3.355, 20.09], [-14.056, 0.518, 20.086], [-2.817, 3.372, 20.102], [-1.206, 0.524, 20.098], [-6.026, 3.386, 20.112], [-4.42, 0.55, 20.108], [-9.234, 3.372, 20.102], [-7.631, 0.55, 20.108], [-10.844, 4.332, 21.92], [-9.238, 1.499, 21.959], [-14.056, 4.329, 21.913], [-12.45, 1.5, 21.935], [-1.209, 4.331, 21.921], [-15.662, 1.499, 21.937], [-4.42, 4.333, 21.945], [-2.814, 1.498, 21.96], [-7.632, 4.334, 21.943], [-6.026, 1.496, 21.967], [-10.844, 2.403, 21.926], [-9.237, 5.236, 21.952], [-14.055, 2.407, 21.917], [-12.449, 5.237, 21.946], [-1.208, 2.402, 21.927], [-15.66, 5.237, 21.947], [-4.42, 2.404, 21.932], [-2.814, 5.236, 21.953], [-7.631, 2.404, 21.932], [-6.025, 5.24, 21.962], [-12.45, 3.385, 23.776], [-10.846, 0.541, 23.78], [-15.66, 3.383, 23.775], [-14.055, 0.553, 23.771], [-2.816, 3.356, 23.787], [-1.205, 0.538, 23.781], [-6.026, 3.351, 23.797], [-4.422, 0.522, 23.793], [-9.235, 3.359, 23.785], [-7.629, 0.524, 23.792]]}}, {"contact_face": "(0001)", "contact_strains_percent": [3.4, 1.3], "area_angstrom2": 113.8, "formula": "Al35As77B96Ga39Lu61", "electron_barrier_eV": 0.77, "hole_barrier_eV": 0.97, "interface_energy_J_per_m2": 0.83, "rough_electron_barriers_at_the_semiconductors_upper_and_lower_faces_from_the_field_in_its_middle_eV": [0.71, 0.84], "k_mesh": [4, 2, 1], "largest_force_eV_per_angstrom": 0.018, "relaxation_settled": true, "thickest_mixed_layer_angstrom": 2.0, "contact_atoms": 157, "contact_atoms_over_3.6_angstrom_from_the_semiconductors": 133, "structure_from_the_learned_potential": {"lattice_angstrom": [[-8.029, 5.667, 0.0], [-4.015, -11.333, 0.0], [3.436, -1.252, 47.443]], "species": ["B", "B", "B", "B", "B", "B", "B", "B", "B", "B", "B", "B", "B", "B", "B", "B", "B", "B", "B", "B", "B", "B", "B", "B", "Lu", "Lu", "Lu", "Lu", "Lu", "Lu", "Lu", "Lu", "Lu", "Lu", "Lu", "Lu", "As", "As", "As", "As", "As", "As", "Ga", "Ga", "Ga", "Ga", "Ga", "Al", "As", "Al", "Al", "Al", "As", "Al", "As", "As", "As", "As", "As", "As", "As", "As", "Ga", "Ga", "Ga", "Ga", "Ga", "Al", "Al", "Al", "Al", "Al", "As", "As", "As", "As", "As", "Ga", "As", "Ga", "As", "Ga", "As", "Ga", "As", "Ga", "As", "Al", "Al", "Al", "Al", "Al", "As", "As", "As", "As", "As", "Ga", "As", "Ga", "As", "Ga", "As", "Ga", "As", "Ga", "As", "Al", "Al", "Al", "Al", "Al", "As", "As", "As", "As", "As", "Ga", "As", "Ga", "As", "Ga", "As", "Ga", "As", "Ga", "As", "Al", "Al", "Al", "Al", "Al", "As", "As", "As", "As", "As", "Ga", "As", "Ga", "As", "Ga", "As", "Ga", "As", "Ga", "As", "As", "As", "As", "As", "As", "Al", "Al", "Al", "Al", "Al", "Ga", "Ga", "Ga", "Ga", "Ga", "As", "As", "As", "As", "As", "As", "As", "As", "Al", "As", "Al", "Al", "Al", "As", "Lu", "Al", "Ga", "Ga", "Ga", "Ga", "As", "As", "As", "As", "As", "As", "Lu", "Lu", "Lu", "Lu", "Lu", "Lu", "Lu", "Lu", "Lu", "Lu", "Lu", "Lu", "B", "B", "B", "B", "B", "B", "B", "B", "B", "B", "B", "B", "B", "B", "B", "B", "B", "B", "B", "B", "B", "B", "B", "B", "Lu", "Lu", "Lu", "Lu", "Lu", "Lu", "Lu", "Lu", "Lu", "Lu", "Lu", "Lu", "B", "B", "B", "B", "B", "B", "B", "B", "B", "B", "B", "B", "B", "B", "B", "B", "B", "B", "B", "B", "B", "B", "B", "B", "Lu", "Lu", "Lu", "Lu", "Lu", "Lu", "Lu", "Lu", "Lu", "Lu", "Lu", "Lu", "B", "B", "B", "B", "B", "B", "B", "B", "B", "B", "B", "B", "B", "B", "B", "B", "B", "B", "B", "B", "B", "B", "B", "B", "Lu", "Lu", "Lu", "Lu", "Lu", "Lu", "Lu", "Lu", "Lu", "Lu", "Lu", "Lu"], "cartesian_positions_angstrom": [[-6.263, 0.11, -18.288], [-0.58, -0.341, -18.286], [-3.614, -1.761, -18.278], [-5.964, 3.419, -18.273], [-5.395, -9.937, -18.268], [-4.383, -0.089, -18.271], [-1.741, -1.956, -18.268], [-6.978, -6.493, -18.262], [-3.204, 1.565, -18.271], [-7.051, 1.837, -18.26], [-5.024, -6.662, -18.254], [-8.987, 2.008, -18.25], [-8.047, -8.056, -18.249], [-10.773, -6.195, -18.246], [-4.75, -3.361, -18.234], [-3.924, -5.08, -18.235], [-6.617, -3.186, -18.224], [-4.257, -8.348, -18.225], [-9.259, -1.3, -18.222], [-2.054, -5.231, -18.22], [-7.766, -4.779, -18.226], [-7.392, -1.468, -18.221], [-9.616, -4.589, -18.218], [-10.378, -2.882, -18.209], [-5.092, 1.656, -16.62], [-2.424, -0.184, -16.542], [-7.897, 3.56, -16.534], [-5.856, -4.983, -16.527], [-11.566, -4.451, -16.513], [-8.139, 0.333, -16.507], [-8.937, -6.383, -16.49], [-3.073, -6.812, -16.465], [-5.501, -1.592, -16.461], [-2.9, -3.452, -16.458], [-6.153, -8.142, -16.458], [-8.475, -3.044, -16.383], [-6.195, 2.787, -14.453], [-6.171, 0.299, -14.372], [-2.131, 1.436, -14.245], [-9.999, -4.265, -14.241], [-5.917, -3.601, -14.195], [-1.785, -4.438, -14.152], [-3.814, -0.728, -14.172], [-8.136, 5.342, -14.173], [-4.238, -5.64, -14.165], [-7.565, -5.661, -14.151], [-8.435, -0.953, -14.09], [-6.043, -8.515, -12.151], [-4.028, -7.093, -12.151], [-10.107, -2.997, -12.069], [-1.916, -2.999, -12.054], [-6.002, 3.131, -12.047], [-7.915, -6.917, -12.041], [-5.974, -2.799, -11.913], [-8.117, 4.322, -11.958], [-3.892, -1.536, -11.915], [-8.105, -1.627, -11.836], [-6.003, 1.452, -10.186], [-2.019, 1.495, -10.068], [-2.004, -4.315, -10.021], [-10.089, -4.308, -10.019], [-5.965, -4.288, -9.998], [-4.0, -5.76, -10.048], [-3.977, 0.048, -10.036], [-8.015, 0.011, -10.01], [-8.002, -5.632, -9.969], [-0.084, 0.017, -9.945], [-6.028, 2.799, -8.076], [-10.022, -2.842, -8.036], [-2.029, -2.849, -8.033], [-5.991, -2.832, -8.019], [-6.032, -8.485, -8.019], [-4.009, -1.396, -8.043], [-8.0, -1.432, -8.025], [-4.004, -7.118, -8.018], [-8.048, -7.102, -8.017], [-8.048, 4.207, -8.011], [-8.029, -5.667, -6.022], [-6.022, 1.422, -6.022], [-8.029, 0.0, -6.022], [-10.037, -4.245, -6.022], [-4.015, -5.667, -6.022], [-6.022, -9.911, -6.022], [-4.015, 0.0, -6.022], [-6.022, -4.245, -6.022], [0.0, 0.0, -6.022], [-2.007, -4.245, -6.022], [-6.022, 2.833, -4.015], [-10.037, -2.833, -4.015], [-6.022, -8.5, -4.015], [-6.022, -2.833, -4.015], [-2.007, -2.833, -4.015], [-8.029, -7.089, -4.015], [-8.029, -1.422, -4.015], [-4.015, -7.089, -4.015], [-4.015, -1.422, -4.015], [-8.029, 4.245, -4.015], [-8.029, -5.667, -2.007], [-6.022, 1.422, -2.007], [-8.029, 0.0, -2.007], [-10.037, -4.245, -2.007], [-4.015, -5.667, -2.007], [-6.022, -9.911, -2.007], [-4.015, 0.0, -2.007], [-6.022, -4.245, -2.007], [0.0, 0.0, -2.007], [-2.007, -4.245, -2.007], [-6.022, 2.833, 0.0], [-10.037, -2.833, 0.0], [-6.022, -8.5, 0.0], [-6.022, -2.833, 0.0], [-2.007, -2.833, 0.0], [-8.029, -7.089, 0.0], [-8.029, -1.422, 0.0], [-4.015, -7.089, 0.0], [-4.015, -1.422, 0.0], [-8.029, 4.245, 0.0], [-8.029, -5.667, 2.007], [-6.022, 1.422, 2.007], [-8.029, 0.0, 2.007], [-10.037, -4.245, 2.007], [-4.015, -5.667, 2.007], [-6.022, -9.911, 2.007], [-4.015, 0.0, 2.007], [-6.022, -4.245, 2.007], [0.0, 0.0, 2.007], [-2.007, -4.245, 2.007], [-6.022, 2.833, 4.015], [-10.037, -2.833, 4.015], [-6.022, -8.5, 4.015], [-6.022, -2.833, 4.015], [-2.007, -2.833, 4.015], [-8.029, -7.089, 4.015], [-8.029, -1.422, 4.015], [-4.015, -7.089, 4.015], [-4.015, -1.422, 4.015], [-8.029, 4.245, 4.015], [-8.029, -5.667, 6.022], [-6.022, 1.422, 6.022], [-8.029, 0.0, 6.022], [-10.037, -4.245, 6.022], [-4.015, -5.667, 6.022], [-6.022, -9.911, 6.022], [-4.015, 0.0, 6.022], [-6.022, -4.245, 6.022], [0.0, 0.0, 6.022], [-2.007, -4.245, 6.022], [-4.025, -1.504, 7.945], [-4.033, -7.128, 8.006], [-8.033, -7.092, 8.03], [-8.054, -1.398, 8.038], [-7.986, 4.227, 8.036], [-1.971, -2.823, 8.01], [-6.083, -2.833, 8.014], [-6.052, -8.524, 8.049], [-10.036, -2.864, 8.078], [-5.98, 2.78, 8.079], [-4.066, -5.549, 9.85], [-4.128, -0.2, 9.936], [-7.98, 0.128, 9.96], [-8.037, -5.657, 10.004], [-8.043, 5.635, 10.036], [-2.026, -4.22, 10.004], [-2.063, 1.308, 10.06], [-6.079, -4.19, 10.066], [-10.06, -4.264, 10.173], [-5.952, 1.488, 10.178], [-3.994, -6.909, 11.833], [-8.018, -1.273, 11.914], [-7.858, -7.175, 11.972], [-5.766, -8.498, 11.969], [-8.208, 4.22, 12.033], [-10.022, -2.62, 12.038], [-2.106, -2.959, 12.089], [-6.126, -2.778, 12.09], [-4.057, -1.467, 12.174], [-4.269, 1.246, 12.498], [-6.078, 3.774, 13.104], [-4.042, -6.058, 14.111], [-7.04, -6.322, 14.13], [-8.355, -0.488, 14.182], [-0.627, -0.472, 14.211], [-2.182, -4.272, 14.203], [-6.039, -9.537, 14.222], [-6.55, -3.663, 14.321], [-6.141, 1.659, 14.366], [-10.254, -2.404, 14.474], [-9.846, -5.635, 14.498], [-4.812, -0.959, 16.389], [-5.357, -7.6, 16.384], [-4.33, 2.378, 16.396], [-5.01, -4.32, 16.433], [-7.815, -2.38, 16.436], [-2.369, -6.166, 16.471], [-7.07, 4.165, 16.501], [-2.054, -2.774, 16.518], [-10.789, -3.928, 16.557], [-7.478, 0.91, 16.555], [-8.073, -5.662, 16.602], [-1.747, 0.42, 16.6], [-3.678, 0.586, 18.194], [-3.979, -2.691, 18.194], [-6.649, -0.845, 18.2], [-5.507, 0.772, 18.205], [-5.859, -2.543, 18.204], [-6.131, -5.85, 18.216], [-8.863, -3.944, 18.231], [-7.27, -7.45, 18.23], [-4.648, -9.32, 18.234], [-6.504, -9.12, 18.232], [-3.158, -4.425, 18.229], [-6.942, -4.105, 18.228], [-9.184, -7.29, 18.236], [-3.505, -7.747, 18.238], [-4.288, -6.038, 18.235], [-2.897, -1.12, 18.239], [-6.272, 2.464, 18.244], [-8.204, 2.653, 18.248], [-8.547, -0.673, 18.252], [-9.347, 1.077, 18.25], [-9.665, -2.257, 18.266], [-11.873, -5.432, 18.275], [-0.939, -1.305, 18.29], [-9.992, -5.598, 18.296], [-7.418, 0.906, 20.078], [-2.075, -2.864, 20.084], [-2.402, -6.172, 20.082], [-10.763, -3.819, 20.089], [-7.078, 4.203, 20.1], [-4.751, -0.975, 20.065], [-5.07, -4.278, 20.067], [-5.403, -7.589, 20.076], [-1.74, 0.439, 20.087], [-7.749, -2.395, 20.075], [-8.071, -5.701, 20.08], [-4.4, 2.324, 20.072], [-6.642, -0.832, 21.89], [-9.316, 1.059, 21.893], [-9.649, -2.248, 21.894], [-9.98, -5.556, 21.896], [-6.303, 2.467, 21.894], [-3.968, -2.717, 21.89], [-4.298, -6.022, 21.893], [-4.634, -9.333, 21.894], [-0.957, -1.304, 21.897], [-6.97, -4.134, 21.89], [-7.306, -7.443, 21.893], [-3.634, 0.583, 21.891], [-5.515, 0.758, 21.892], [-8.195, 2.642, 21.895], [-8.526, -0.659, 21.893], [-8.856, -3.964, 21.892], [-9.186, -7.27, 21.893], [-2.844, -1.13, 21.894], [-3.175, -4.435, 21.892], [-3.505, -7.742, 21.894], [-11.873, -5.383, 21.897], [-5.849, -2.547, 21.89], [-6.177, -5.85, 21.89], [-6.517, -9.156, 21.894], [-7.419, 0.908, 23.718], [-2.068, -2.869, 23.717], [-2.4, -6.173, 23.719], [-10.76, -3.811, 23.717], [-7.081, 4.214, 23.717], [-4.743, -0.98, 23.718], [-5.075, -4.283, 23.717], [-5.409, -7.588, 23.718], [-1.731, 0.438, 23.717], [-7.75, -2.395, 23.718], [-8.082, -5.699, 23.717], [-4.406, 2.326, 23.717], [-6.641, -0.832, 25.543], [-9.32, 1.054, 25.541], [-9.646, -2.243, 25.541], [-9.981, -5.55, 25.537], [-6.31, 2.471, 25.538], [-3.967, -2.721, 25.542], [-4.299, -6.023, 25.542], [-4.631, -9.327, 25.538], [-0.954, -1.306, 25.536], [-6.971, -4.133, 25.544], [-7.311, -7.44, 25.539], [-3.632, 0.583, 25.539], [-5.518, 0.756, 25.54], [-8.193, 2.646, 25.536], [-8.528, -0.662, 25.542], [-8.855, -3.959, 25.542], [-9.191, -7.264, 25.536], [-2.84, -1.132, 25.539], [-3.177, -4.439, 25.543], [-3.507, -7.738, 25.54], [-11.866, -5.376, 25.536], [-5.848, -2.549, 25.543], [-6.182, -5.849, 25.543], [-6.518, -9.156, 25.538], [-7.425, 0.905, 27.358], [-2.07, -2.876, 27.353], [-2.403, -6.173, 27.364], [-10.754, -3.8, 27.351], [-7.08, 4.218, 27.341], [-4.743, -0.982, 27.359], [-5.076, -4.284, 27.375], [-5.415, -7.586, 27.357], [-1.725, 0.438, 27.341], [-7.743, -2.393, 27.371], [-8.08, -5.692, 27.358], [-4.414, 2.326, 27.347]]}, "structure_relaxed_in_r2scan": {"lattice_angstrom": [[-8.029, 5.667, 0.0], [-4.015, -11.333, 0.0], [3.453, -1.225, 47.564]], "species": ["B", "B", "B", "B", "B", "B", "B", "B", "B", "B", "B", "B", "B", "B", "B", "B", "B", "B", "B", "B", "B", "B", "B", "B", "Lu", "Lu", "Lu", "Lu", "Lu", "Lu", "Lu", "Lu", "Lu", "Lu", "Lu", "Lu", "As", "As", "As", "As", "As", "As", "Ga", "Ga", "Ga", "Ga", "Ga", "Al", "As", "Al", "Al", "Al", "As", "Al", "As", "As", "As", "As", "As", "As", "As", "As", "Ga", "Ga", "Ga", "Ga", "Ga", "Al", "Al", "Al", "Al", "Al", "As", "As", "As", "As", "As", "Ga", "As", "Ga", "As", "Ga", "As", "Ga", "As", "Ga", "As", "Al", "Al", "Al", "Al", "Al", "As", "As", "As", "As", "As", "Ga", "As", "Ga", "As", "Ga", "As", "Ga", "As", "Ga", "As", "Al", "Al", "Al", "Al", "Al", "As", "As", "As", "As", "As", "Ga", "As", "Ga", "As", "Ga", "As", "Ga", "As", "Ga", "As", "Al", "Al", "Al", "Al", "Al", "As", "As", "As", "As", "As", "Ga", "As", "Ga", "As", "Ga", "As", "Ga", "As", "Ga", "As", "As", "As", "As", "As", "As", "Al", "Al", "Al", "Al", "Al", "Ga", "Ga", "Ga", "Ga", "Ga", "As", "As", "As", "As", "As", "As", "As", "As", "Al", "As", "Al", "Al", "Al", "As", "Lu", "Al", "Ga", "Ga", "Ga", "Ga", "As", "As", "As", "As", "As", "As", "Lu", "Lu", "Lu", "Lu", "Lu", "Lu", "Lu", "Lu", "Lu", "Lu", "Lu", "Lu", "B", "B", "B", "B", "B", "B", "B", "B", "B", "B", "B", "B", "B", "B", "B", "B", "B", "B", "B", "B", "B", "B", "B", "B", "Lu", "Lu", "Lu", "Lu", "Lu", "Lu", "Lu", "Lu", "Lu", "Lu", "Lu", "Lu", "B", "B", "B", "B", "B", "B", "B", "B", "B", "B", "B", "B", "B", "B", "B", "B", "B", "B", "B", "B", "B", "B", "B", "B", "Lu", "Lu", "Lu", "Lu", "Lu", "Lu", "Lu", "Lu", "Lu", "Lu", "Lu", "Lu", "B", "B", "B", "B", "B", "B", "B", "B", "B", "B", "B", "B", "B", "B", "B", "B", "B", "B", "B", "B", "B", "B", "B", "B", "Lu", "Lu", "Lu", "Lu", "Lu", "Lu", "Lu", "Lu", "Lu", "Lu", "Lu", "Lu"], "cartesian_positions_angstrom": [[-6.297, 0.084, -18.31], [-0.617, -0.369, -18.286], [-3.64, -1.807, -18.278], [-5.976, 3.403, -18.292], [-5.415, -9.968, -18.287], [-4.404, -0.101, -18.277], [-1.759, -1.978, -18.267], [-6.988, -6.522, -18.278], [-3.248, 1.527, -18.283], [-7.086, 1.809, -18.284], [-5.074, -6.692, -18.265], [-8.996, 1.976, -18.262], [-8.074, -8.084, -18.269], [-10.781, -6.213, -18.256], [-4.757, -3.379, -18.258], [-3.954, -5.104, -18.249], [-6.639, -3.217, -18.237], [-4.297, -8.396, -18.226], [-9.301, -1.332, -18.253], [-2.075, -5.269, -18.241], [-7.776, -4.797, -18.234], [-7.418, -1.495, -18.225], [-9.644, -4.621, -18.24], [-10.415, -2.909, -18.238], [-5.143, 1.641, -16.642], [-2.465, -0.21, -16.563], [-7.896, 3.541, -16.56], [-5.874, -5.01, -16.551], [-11.588, -4.486, -16.533], [-8.165, 0.282, -16.542], [-8.933, -6.41, -16.525], [-3.138, -6.841, -16.51], [-5.521, -1.62, -16.487], [-2.887, -3.507, -16.494], [-6.2, -8.199, -16.49], [-8.52, -3.072, -16.424], [-6.222, 2.749, -14.442], [-6.191, 0.266, -14.381], [-2.116, 1.4, -14.238], [-10.02, -4.294, -14.221], [-5.942, -3.622, -14.189], [-1.784, -4.39, -14.128], [-3.814, -0.748, -14.151], [-8.128, 5.315, -14.172], [-4.189, -5.565, -14.174], [-7.615, -5.625, -14.157], [-8.483, -0.93, -14.08], [-6.032, -8.506, -12.174], [-4.019, -7.072, -12.156], [-10.107, -2.984, -12.081], [-1.902, -2.98, -12.047], [-5.989, 3.126, -12.048], [-7.911, -6.923, -12.042], [-5.977, -2.789, -11.918], [-8.099, 4.322, -11.936], [-3.886, -1.538, -11.877], [-8.105, -1.619, -11.816], [-5.998, 1.456, -10.177], [-2.011, 1.511, -10.069], [-2.003, -4.305, -10.008], [-10.086, -4.295, -10.016], [-5.967, -4.281, -9.995], [-3.995, -5.751, -10.057], [-3.966, 0.058, -10.033], [-8.018, 0.017, -10.009], [-8.003, -5.629, -9.986], [-0.077, 0.03, -9.946], [-6.024, 2.809, -8.077], [-10.022, -2.835, -8.039], [-2.023, -2.839, -8.032], [-5.987, -2.826, -8.022], [-6.029, -8.477, -8.024], [-4.004, -1.386, -8.033], [-7.998, -1.423, -8.017], [-4.003, -7.103, -8.014], [-8.044, -7.087, -8.016], [-8.043, 4.22, -8.004], [-8.029, -5.667, -6.022], [-6.022, 1.422, -6.022], [-8.029, 0.0, -6.022], [-10.037, -4.245, -6.022], [-4.015, -5.667, -6.022], [-6.022, -9.911, -6.022], [-4.015, 0.0, -6.022], [-6.022, -4.245, -6.022], [0.0, 0.0, -6.022], [-2.007, -4.245, -6.022], [-6.022, 2.833, -4.015], [-10.037, -2.833, -4.015], [-6.022, -8.5, -4.015], [-6.022, -2.833, -4.015], [-2.007, -2.833, -4.015], [-8.029, -7.089, -4.015], [-8.029, -1.422, -4.015], [-4.015, -7.089, -4.015], [-4.015, -1.422, -4.015], [-8.029, 4.245, -4.015], [-8.029, -5.667, -2.007], [-6.022, 1.422, -2.007], [-8.029, 0.0, -2.007], [-10.037, -4.245, -2.007], [-4.015, -5.667, -2.007], [-6.022, -9.911, -2.007], [-4.015, 0.0, -2.007], [-6.022, -4.245, -2.007], [0.0, 0.0, -2.007], [-2.007, -4.245, -2.007], [-6.022, 2.833, 0.0], [-10.037, -2.833, 0.0], [-6.022, -8.5, 0.0], [-6.022, -2.833, 0.0], [-2.007, -2.833, 0.0], [-8.029, -7.089, 0.0], [-8.029, -1.422, 0.0], [-4.015, -7.089, 0.0], [-4.015, -1.422, 0.0], [-8.029, 4.245, 0.0], [-8.029, -5.667, 2.007], [-6.022, 1.422, 2.007], [-8.029, 0.0, 2.007], [-10.037, -4.245, 2.007], [-4.015, -5.667, 2.007], [-6.022, -9.911, 2.007], [-4.015, 0.0, 2.007], [-6.022, -4.245, 2.007], [0.0, 0.0, 2.007], [-2.007, -4.245, 2.007], [-6.022, 2.833, 4.015], [-10.037, -2.833, 4.015], [-6.022, -8.5, 4.015], [-6.022, -2.833, 4.015], [-2.007, -2.833, 4.015], [-8.029, -7.089, 4.015], [-8.029, -1.422, 4.015], [-4.015, -7.089, 4.015], [-4.015, -1.422, 4.015], [-8.029, 4.245, 4.015], [-8.029, -5.667, 6.022], [-6.022, 1.422, 6.022], [-8.029, 0.0, 6.022], [-10.037, -4.245, 6.022], [-4.015, -5.667, 6.022], [-6.022, -9.911, 6.022], [-4.015, 0.0, 6.022], [-6.022, -4.245, 6.022], [0.0, 0.0, 6.022], [-2.007, -4.245, 6.022], [-4.025, -1.498, 7.942], [-4.023, -7.124, 7.986], [-8.017, -7.077, 8.029], [-8.048, -1.385, 8.035], [-7.98, 4.239, 8.029], [-1.967, -2.814, 8.011], [-6.081, -2.834, 8.025], [-6.043, -8.519, 8.048], [-10.025, -2.863, 8.088], [-5.967, 2.801, 8.071], [-4.056, -5.552, 9.839], [-4.112, -0.166, 9.921], [-7.961, 0.164, 9.955], [-8.006, -5.685, 10.047], [-8.044, 5.625, 10.056], [-2.026, -4.213, 9.994], [-2.056, 1.319, 10.04], [-6.067, -4.184, 10.073], [-10.034, -4.292, 10.16], [-5.933, 1.527, 10.162], [-3.952, -6.999, 11.746], [-8.003, -1.24, 11.89], [-7.809, -7.102, 12.073], [-5.776, -8.506, 11.97], [-8.186, 4.167, 12.014], [-9.966, -2.645, 12.012], [-2.127, -2.95, 12.088], [-6.103, -2.735, 12.094], [-4.042, -1.423, 12.14], [-4.279, 1.284, 12.51], [-6.043, 3.834, 13.136], [-4.027, -6.168, 14.039], [-6.74, -6.222, 14.191], [-8.342, -0.443, 14.184], [-0.653, -0.499, 14.187], [-2.338, -4.256, 14.194], [-6.035, -9.539, 14.229], [-6.655, -3.637, 14.287], [-6.184, 1.697, 14.345], [-10.244, -2.368, 14.447], [-10.056, -5.549, 14.474], [-4.802, -0.969, 16.377], [-5.392, -7.584, 16.417], [-4.353, 2.341, 16.429], [-5.033, -4.323, 16.413], [-7.814, -2.369, 16.464], [-2.379, -6.168, 16.482], [-7.078, 4.175, 16.506], [-2.048, -2.797, 16.51], [-10.787, -3.889, 16.59], [-7.442, 0.897, 16.58], [-8.125, -5.67, 16.557], [-1.748, 0.432, 16.592], [-3.67, 0.588, 18.198], [-3.986, -2.704, 18.184], [-6.632, -0.847, 18.205], [-5.506, 0.758, 18.224], [-5.854, -2.552, 18.2], [-6.175, -5.839, 18.202], [-8.862, -3.941, 18.223], [-7.301, -7.44, 18.22], [-4.653, -9.313, 18.233], [-6.53, -9.133, 18.247], [-3.176, -4.426, 18.227], [-6.951, -4.111, 18.221], [-9.199, -7.302, 18.233], [-3.517, -7.736, 18.249], [-4.292, -6.021, 18.216], [-2.881, -1.133, 18.231], [-6.28, 2.469, 18.254], [-8.205, 2.652, 18.232], [-8.565, -0.668, 18.255], [-9.346, 1.071, 18.251], [-9.674, -2.232, 18.274], [-11.893, -5.423, 18.275], [-0.957, -1.303, 18.283], [-10.01, -5.594, 18.285], [-7.425, 0.902, 20.109], [-2.082, -2.868, 20.106], [-2.411, -6.169, 20.11], [-10.772, -3.819, 20.119], [-7.088, 4.207, 20.13], [-4.753, -0.98, 20.077], [-5.08, -4.288, 20.09], [-5.416, -7.583, 20.101], [-1.743, 0.438, 20.115], [-7.758, -2.397, 20.103], [-8.086, -5.698, 20.106], [-4.406, 2.329, 20.103], [-6.646, -0.831, 21.918], [-9.325, 1.062, 21.924], [-9.66, -2.245, 21.929], [-9.991, -5.555, 21.934], [-6.31, 2.471, 21.931], [-3.976, -2.717, 21.923], [-4.307, -6.022, 21.926], [-4.643, -9.324, 21.926], [-0.965, -1.3, 21.934], [-6.977, -4.131, 21.925], [-7.316, -7.441, 21.924], [-3.642, 0.584, 21.925], [-5.524, 0.755, 21.93], [-8.206, 2.641, 21.926], [-8.538, -0.66, 21.928], [-8.868, -3.962, 21.922], [-9.201, -7.27, 21.926], [-2.854, -1.13, 21.925], [-3.185, -4.433, 21.927], [-3.518, -7.741, 21.929], [-11.884, -5.384, 21.927], [-5.859, -2.549, 21.93], [-6.19, -5.849, 21.926], [-6.528, -9.152, 21.931], [-7.427, 0.905, 23.768], [-2.077, -2.868, 23.764], [-2.405, -6.173, 23.772], [-10.768, -3.812, 23.766], [-7.092, 4.21, 23.767], [-4.749, -0.982, 23.758], [-5.079, -4.284, 23.766], [-5.418, -7.588, 23.765], [-1.738, 0.438, 23.766], [-7.76, -2.397, 23.768], [-8.091, -5.698, 23.766], [-4.415, 2.323, 23.77], [-6.646, -0.832, 25.607], [-9.326, 1.058, 25.607], [-9.658, -2.242, 25.603], [-9.991, -5.548, 25.605], [-6.319, 2.472, 25.604], [-3.973, -2.72, 25.611], [-4.305, -6.02, 25.613], [-4.638, -9.325, 25.609], [-0.962, -1.307, 25.609], [-6.979, -4.132, 25.609], [-7.315, -7.437, 25.611], [-3.641, 0.583, 25.608], [-5.528, 0.752, 25.606], [-8.204, 2.644, 25.605], [-8.537, -0.662, 25.614], [-8.87, -3.963, 25.616], [-9.204, -7.265, 25.607], [-2.85, -1.133, 25.604], [-3.186, -4.438, 25.611], [-3.515, -7.74, 25.608], [-11.876, -5.378, 25.605], [-5.859, -2.548, 25.612], [-6.194, -5.851, 25.613], [-6.528, -9.156, 25.604], [-7.433, 0.902, 27.434], [-2.075, -2.874, 27.428], [-2.409, -6.171, 27.433], [-10.767, -3.799, 27.426], [-7.086, 4.214, 27.419], [-4.748, -0.988, 27.43], [-5.083, -4.285, 27.441], [-5.418, -7.585, 27.424], [-1.734, 0.432, 27.41], [-7.752, -2.4, 27.444], [-8.089, -5.698, 27.427], [-4.422, 2.324, 27.415]]}}, {"contact_face": "(10-10)", "contact_strains_percent": [1.3, -6.2], "area_angstrom2": 68.3, "formula": "Al15As38B48Ga18Lu30", "electron_barrier_eV": 0.98, "hole_barrier_eV": 0.76, "interface_energy_J_per_m2": 0.92, "rough_electron_barriers_at_the_semiconductors_upper_and_lower_faces_from_the_field_in_its_middle_eV": [1.11, 0.85], "k_mesh": [4, 4, 1], "largest_force_eV_per_angstrom": 0.056, "relaxation_settled": true, "thickest_mixed_layer_angstrom": 0.0, "contact_atoms": 78, "contact_atoms_over_3.6_angstrom_from_the_semiconductors": 55, "structure_from_the_learned_potential": {"lattice_angstrom": [[4.015, 5.667, 0.0], [-8.029, 5.667, 0.0], [-0.048, 0.462, 37.18]], "species": ["Lu", "Lu", "Lu", "Lu", "Lu", "Lu", "B", "B", "B", "B", "B", "B", "B", "B", "B", "B", "B", "B", "Lu", "Lu", "Lu", "Lu", "Lu", "Lu", "As", "As", "As", "As", "As", "As", "Ga", "Ga", "Ga", "Al", "Al", "Al", "As", "As", "As", "Ga", "As", "Ga", "As", "Ga", "As", "Al", "Al", "Al", "As", "As", "As", "Ga", "As", "Ga", "As", "Ga", "As", "Al", "Al", "Al", "As", "As", "As", "Ga", "As", "Ga", "As", "Ga", "As", "Al", "Al", "Al", "As", "As", "As", "Ga", "As", "Ga", "As", "Ga", "As", "As", "As", "As", "Al", "Al", "Al", "Ga", "Ga", "As", "Ga", "As", "As", "As", "As", "Lu", "Lu", "Lu", "Lu", "Lu", "Lu", "B", "B", "B", "B", "B", "B", "B", "B", "B", "B", "B", "B", "Lu", "Lu", "Lu", "Lu", "Lu", "Lu", "B", "B", "B", "B", "B", "B", "B", "B", "B", "B", "B", "B", "Lu", "Lu", "Lu", "Lu", "Lu", "Lu", "B", "B", "B", "B", "B", "B", "B", "B", "B", "B", "B", "B"], "cartesian_positions_angstrom": [[-4.081, 9.461, -15.915], [1.274, 5.708, -15.914], [-0.732, 2.856, -15.905], [-3.407, 4.757, -15.905], [-6.086, 6.642, -15.903], [-1.398, 7.588, -15.891], [-3.743, 7.106, -14.986], [3.603, 6.16, -14.965], [1.611, 3.331, -14.951], [-1.071, 5.222, -14.947], [0.956, 8.061, -14.943], [-1.74, 9.949, -14.895], [2.28, 7.104, -14.118], [0.262, 4.302, -14.117], [-2.378, 6.135, -14.11], [-3.083, 10.872, -14.118], [-5.094, 8.066, -14.109], [-0.421, 9.047, -14.058], [2.578, 4.744, -13.072], [-2.038, 3.766, -13.02], [-2.743, 8.356, -12.958], [-4.728, 5.821, -12.988], [0.627, 1.883, -12.953], [-0.043, 6.687, -12.956], [-3.138, 10.721, -11.926], [-4.332, 3.449, -11.804], [0.285, 4.237, -11.782], [-2.162, 7.019, -10.241], [2.017, 7.28, -10.227], [-5.893, 7.264, -10.129], [0.019, 5.861, -9.807], [0.026, 0.344, -9.745], [-4.085, 5.626, -9.745], [-2.07, 8.399, -8.115], [-1.991, 2.801, -8.068], [-5.954, 8.537, -8.031], [-3.973, 9.944, -8.028], [0.015, 4.234, -8.018], [-4.058, 4.094, -7.936], [-4.015, 5.667, -6.022], [-2.007, 7.089, -6.022], [4.015, 5.667, -6.022], [-6.022, 7.089, -6.022], [0.0, 5.667, -6.022], [-2.007, 1.422, -6.022], [-2.007, 8.5, -4.015], [2.007, 2.833, -4.015], [-2.007, 2.833, -4.015], [-4.015, 4.245, -4.015], [-4.015, 9.911, -4.015], [0.0, 4.245, -4.015], [-4.015, 5.667, -2.007], [-2.007, 7.089, -2.007], [4.015, 5.667, -2.007], [-6.022, 7.089, -2.007], [0.0, 5.667, -2.007], [-2.007, 1.422, -2.007], [-2.007, 8.5, 0.0], [-6.022, 8.5, 0.0], [-2.007, 2.833, 0.0], [-4.015, 4.245, 0.0], [-4.015, 9.911, 0.0], [0.0, 4.245, 0.0], [-4.015, 5.667, 2.007], [-2.007, 7.089, 2.007], [4.015, 5.667, 2.007], [-6.022, 7.089, 2.007], [0.0, 5.667, 2.007], [-2.007, 1.422, 2.007], [-2.007, 8.5, 4.015], [-6.022, 8.5, 4.015], [-2.007, 2.833, 4.015], [-4.015, 4.245, 4.015], [-4.015, 9.911, 4.015], [0.0, 4.245, 4.015], [-4.015, 5.667, 6.022], [-2.007, 7.089, 6.022], [4.015, 5.667, 6.022], [-6.022, 7.089, 6.022], [0.0, 5.667, 6.022], [-2.007, 1.422, 6.022], [-4.026, 4.118, 7.939], [0.025, 4.266, 8.014], [-4.036, 9.935, 8.029], [-2.096, 8.481, 8.035], [-5.996, 8.476, 8.094], [-1.944, 2.791, 8.093], [0.031, 6.044, 9.672], [-4.047, 5.69, 9.729], [-6.046, 7.07, 10.133], [-3.948, 11.024, 10.24], [-2.159, 7.181, 10.163], [2.109, 7.25, 10.242], [-4.498, 3.889, 11.556], [0.276, 4.532, 11.61], [-0.121, 7.101, 12.625], [-2.896, 8.992, 12.624], [0.583, 2.182, 12.673], [2.625, 5.26, 12.727], [-2.118, 4.196, 12.718], [-4.8, 6.299, 12.725], [-4.487, 3.837, 13.792], [0.238, 4.744, 13.807], [-5.151, 8.548, 13.83], [-2.457, 6.62, 13.821], [-7.093, 5.666, 13.86], [-1.777, 1.905, 13.867], [-1.129, 5.688, 14.632], [-3.114, 2.844, 14.645], [-5.805, 4.742, 14.65], [1.564, 3.792, 14.651], [-3.781, 7.58, 14.681], [-0.452, 0.957, 14.713], [-1.45, 8.046, 15.598], [-3.454, 5.222, 15.619], [-0.78, 3.323, 15.621], [1.224, 6.163, 15.622], [-4.124, 9.934, 15.633], [-6.13, 7.107, 15.636], [-3.782, 7.576, 16.586], [-5.788, 4.732, 16.585], [1.554, 3.801, 16.58], [-0.446, 0.963, 16.594], [-1.112, 5.685, 16.575], [-3.133, 2.857, 16.574], [-5.129, 8.52, 17.513], [-7.134, 5.683, 17.516], [0.221, 4.742, 17.503], [-1.786, 1.909, 17.512], [-2.45, 6.631, 17.504], [-4.462, 3.797, 17.501], [0.557, 2.381, 18.45], [2.564, 5.215, 18.45], [-2.12, 4.271, 18.445], [-0.112, 7.106, 18.446], [-4.792, 6.158, 18.45], [-2.783, 8.991, 18.451], [-5.129, 8.518, 19.385], [-7.134, 5.683, 19.396], [0.221, 4.742, 19.389], [-1.785, 1.91, 19.387], [-2.448, 6.628, 19.388], [-4.459, 3.798, 19.4], [1.551, 3.798, 20.317], [-0.44, 0.959, 20.319], [-1.11, 5.684, 20.314], [-3.13, 2.86, 20.325], [-3.787, 7.571, 20.315], [-5.798, 4.741, 20.329]]}, "structure_relaxed_in_r2scan": {"lattice_angstrom": [[4.015, 5.667, 0.0], [-8.029, 5.667, 0.0], [-0.045, 0.448, 37.237]], "species": ["Lu", "Lu", "Lu", "Lu", "Lu", "Lu", "B", "B", "B", "B", "B", "B", "B", "B", "B", "B", "B", "B", "Lu", "Lu", "Lu", "Lu", "Lu", "Lu", "As", "As", "As", "As", "As", "As", "Ga", "Ga", "Ga", "Al", "Al", "Al", "As", "As", "As", "Ga", "As", "Ga", "As", "Ga", "As", "Al", "Al", "Al", "As", "As", "As", "Ga", "As", "Ga", "As", "Ga", "As", "Al", "Al", "Al", "As", "As", "As", "Ga", "As", "Ga", "As", "Ga", "As", "Al", "Al", "Al", "As", "As", "As", "Ga", "As", "Ga", "As", "Ga", "As", "As", "As", "As", "Al", "Al", "Al", "Ga", "Ga", "As", "Ga", "As", "As", "As", "As", "Lu", "Lu", "Lu", "Lu", "Lu", "Lu", "B", "B", "B", "B", "B", "B", "B", "B", "B", "B", "B", "B", "Lu", "Lu", "Lu", "Lu", "Lu", "Lu", "B", "B", "B", "B", "B", "B", "B", "B", "B", "B", "B", "B", "Lu", "Lu", "Lu", "Lu", "Lu", "Lu", "B", "B", "B", "B", "B", "B", "B", "B", "B", "B", "B", "B"], "cartesian_positions_angstrom": [[-4.077, 9.476, -15.934], [1.28, 5.718, -15.929], [-0.732, 2.867, -15.922], [-3.404, 4.759, -15.926], [-6.078, 6.652, -15.92], [-1.394, 7.601, -15.902], [-3.737, 7.118, -15.039], [3.612, 6.174, -15.0], [1.618, 3.346, -14.99], [-1.066, 5.24, -14.985], [0.962, 8.072, -14.983], [-1.737, 9.967, -14.921], [2.287, 7.112, -14.137], [0.267, 4.312, -14.144], [-2.379, 6.146, -14.134], [-3.079, 10.892, -14.13], [-5.087, 8.076, -14.141], [-0.433, 9.052, -14.073], [2.573, 4.748, -13.081], [-2.025, 3.779, -13.029], [-2.732, 8.36, -12.95], [-4.708, 5.852, -13.002], [0.637, 1.9, -12.94], [-0.024, 6.699, -12.963], [-3.154, 10.739, -11.935], [-4.322, 3.485, -11.783], [0.288, 4.253, -11.74], [-2.169, 7.036, -10.227], [2.005, 7.299, -10.204], [-5.904, 7.239, -10.126], [0.002, 5.884, -9.808], [0.01, 0.358, -9.726], [-4.085, 5.582, -9.815], [-2.076, 8.395, -8.117], [-2.001, 2.81, -8.064], [-5.958, 8.528, -8.036], [-3.981, 9.939, -8.022], [0.01, 4.24, -8.012], [-4.068, 4.11, -7.938], [-4.015, 5.667, -6.022], [-2.007, 7.089, -6.022], [4.015, 5.667, -6.022], [-6.022, 7.089, -6.022], [0.0, 5.667, -6.022], [-2.007, 1.422, -6.022], [-2.007, 8.5, -4.015], [2.007, 2.833, -4.015], [-2.007, 2.833, -4.015], [-4.015, 4.245, -4.015], [-4.015, 9.911, -4.015], [0.0, 4.245, -4.015], [-4.015, 5.667, -2.007], [-2.007, 7.089, -2.007], [4.015, 5.667, -2.007], [-6.022, 7.089, -2.007], [0.0, 5.667, -2.007], [-2.007, 1.422, -2.007], [-2.007, 8.5, 0.0], [-6.022, 8.5, 0.0], [-2.007, 2.833, 0.0], [-4.015, 4.245, 0.0], [-4.015, 9.911, 0.0], [0.0, 4.245, 0.0], [-4.015, 5.667, 2.007], [-2.007, 7.089, 2.007], [4.015, 5.667, 2.007], [-6.022, 7.089, 2.007], [0.0, 5.667, 2.007], [-2.007, 1.422, 2.007], [-2.007, 8.5, 4.015], [-6.022, 8.5, 4.015], [-2.007, 2.833, 4.015], [-4.015, 4.245, 4.015], [-4.015, 9.911, 4.015], [0.0, 4.245, 4.015], [-4.015, 5.667, 6.022], [-2.007, 7.089, 6.022], [4.015, 5.667, 6.022], [-6.022, 7.089, 6.022], [0.0, 5.667, 6.022], [-2.007, 1.422, 6.022], [-4.032, 4.134, 7.938], [0.014, 4.273, 8.008], [-4.049, 9.924, 8.002], [-2.1, 8.483, 8.036], [-6.007, 8.475, 8.094], [-1.954, 2.802, 8.091], [0.013, 6.057, 9.678], [-4.076, 5.707, 9.738], [-6.079, 7.079, 10.132], [-3.932, 11.017, 10.215], [-2.177, 7.199, 10.154], [2.114, 7.251, 10.213], [-4.494, 3.894, 11.557], [0.29, 4.524, 11.609], [-0.113, 7.089, 12.635], [-2.893, 8.998, 12.631], [0.589, 2.172, 12.679], [2.646, 5.24, 12.734], [-2.107, 4.178, 12.728], [-4.773, 6.303, 12.725], [-4.487, 3.838, 13.802], [0.246, 4.735, 13.819], [-5.138, 8.543, 13.854], [-2.444, 6.614, 13.844], [-7.092, 5.668, 13.89], [-1.771, 1.892, 13.885], [-1.115, 5.679, 14.673], [-3.103, 2.846, 14.693], [-5.793, 4.744, 14.689], [1.577, 3.79, 14.686], [-3.778, 7.575, 14.74], [-0.437, 0.951, 14.771], [-1.442, 8.043, 15.6], [-3.446, 5.211, 15.628], [-0.772, 3.319, 15.63], [1.234, 6.154, 15.624], [-4.114, 9.928, 15.643], [-6.117, 7.104, 15.644], [-3.774, 7.57, 16.614], [-5.774, 4.726, 16.604], [1.558, 3.8, 16.603], [-0.435, 0.957, 16.621], [-1.095, 5.68, 16.592], [-3.129, 2.86, 16.599], [-5.12, 8.516, 17.54], [-7.127, 5.678, 17.546], [0.233, 4.737, 17.533], [-1.778, 1.902, 17.538], [-2.44, 6.631, 17.526], [-4.455, 3.792, 17.531], [0.567, 2.378, 18.476], [2.573, 5.21, 18.48], [-2.11, 4.271, 18.471], [-0.105, 7.098, 18.471], [-4.787, 6.152, 18.478], [-2.775, 8.99, 18.481], [-5.123, 8.514, 19.418], [-7.124, 5.679, 19.422], [0.23, 4.739, 19.416], [-1.782, 1.908, 19.419], [-2.439, 6.625, 19.415], [-4.452, 3.792, 19.426], [1.554, 3.798, 20.354], [-0.428, 0.954, 20.35], [-1.1, 5.68, 20.348], [-3.121, 2.863, 20.354], [-3.779, 7.567, 20.342], [-5.792, 4.74, 20.363]]}}], "notes_on_the_results": {"notes": ["in cell 3 the two interfaces together are rich in the semiconductor's anions, as the search could choose among a face's endings and add atoms; a real contact with fewer to draw on could have another barrier", "the relaxation of cell 1 stopped before it had settled, so those values aren't a fully relaxed interface's", "in 1 of its 3 cells the two crystals have mixed, so the interface isn't abrupt: the barrier there is that of the mixed layer found, and not of the contact's own crystal and face, and the interface energy includes the heat of that reaction, as far as this thin cell and short search let it go", "the search could add or remove atoms at the chemical potentials given, as if from a reservoir, and the interface energy includes what that gained; had the two crystals been their only source, with pure elements left over or the alloy's proportions shifted, the same cells would give 1.98 J/m², or less if those elements reacted in turn"]}, "run_times": ["structure search with the learned potential PET-MAD, 6 runs (149 to 308 atoms): 643 to 1,566 s each on 16 vCPUs (AMD EPYC).", "r²SCAN relaxation in our DFT code, 2 runs (149 to 220 atoms): 355 to 4,288 s each on 16 vCPUs (AMD EPYC, Intel Xeon).", "r²SCAN single point in our DFT code, 2 runs (220 to 308 atoms): 595 to 1,356 s each on 60 vCPUs (AMD EPYC).", "r²SCAN relaxation in our DFT code (308 atoms): 3,877 s on 60 vCPUs (AMD EPYC).", "r²SCAN single point in our DFT code (149 atoms): 954 s on 16 vCPUs (AMD EPYC)."]}